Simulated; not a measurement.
{"material": "amorphous Ni₆₁Au₂₂B₁₇", "nominal_atomic_percent": {"Au": 22.0, "B": 17.0, "Ni": 61.0}, "how_its_cells_were_made": "The learned potential PET-MAD-S 1.6 cooled 6 melts of about 100 atoms (starting temperature 3600 to 4000 K) at 98 to 110 K/ps, with its pressure corrected to DFT's, to 45% of their starting temperature, and then to 300 K in a few ps. VASP, in r²SCAN at one k-point, without spin, then relaxed each glass's atoms and volume at 0 K. So fast a quench leaves more disorder than a real glass has, and the composition may really crystallise or unmix.", "caution": "Some of these results are doubtful; see the notes after them.", "cells": 6, "density": {"method": "The volume that VASP's r²SCAN gave after the learned potential's quench.", "known_error": "Against 31 measured amorphous metals it was 3% high on average, and its root-mean-square error in a change was 9%.", "g_per_cm3": 11.6}, "resistivity": {"method": "Calculated by the Kubo–Greenwood formula, in r²SCAN without spin, by our plane-wave PAW DFT code, at 500 eV on a shifted 3×3×3 mesh. The formula's delta function is broadened to a half-width of 0.1 eV at 1/e of its height. The cells' conductivities are averaged over the axes and then over the cells. The structure is VASP's relaxed one, with no thermal motion, so the temperature enters only by the Fermi function. Spin–orbit coupling, localisation beyond the cell, and a real sample's impurities, voids and surfaces are left out.", "known_error": "It narrowly missed our bar on 93 measured amorphous metals with under 40% of Mn, Fe and Co. It was about 10% low on average, and the root-mean-square error of the logarithm was 26% (32% among films), against 53% for one constant. By a split made afterwards, the 71 that are based on transition metals give 21% against 28%, with 83% of clearly different pairs in the right order, where our bar is 85%. All ten that measure over 300 µΩ cm came out at 0.4 to 0.7 of that. Only one of the 93 held nitrogen, and none was a boride or phosphide of an early transition metal.", "numerical_tests": "In tests on other cells, a 4×4×4 mesh moved seven resistivities by −2 to +7%. In PBEsol, 200 atoms moved three glasses' by about 1%, and raised a better conductor's by 19%. Our own sum on VASP's matrix elements agreed within 3% in three cells, in r²SCAN and PBEsol.", "cautions": ["Some of these results are doubtful; see the notes after them."], "at_300_k_microohm_cm": 89.0, "its_standard_error_over_the_cells": 2.0, "by_cell_microohm_cm": {"1": 88.3, "2": 91.6, "3": 95.3, "4": 88.5, "5": 87.9, "6": 83.0}, "at_other_broadenings_microohm_cm": {"0.05 eV": 82.3, "0.2 eV": 106.0, "0.4 eV": 129.0}, "notes_on_the_results": {"cautions": ["In cells 1, 2, 3 and 6, the program found no broadening at which the conductivity is level at 300 K.", "Among the 16 checked alloys that were calculated at under 100 µΩ cm, one constant did nearly as well as this method (27% against 24%), and so good a conductor can need a larger cell."]}}, "thermal_conductivity": {"method": "The electrons' part is from the same Kubo–Greenwood sums, in r²SCAN without spin, by our plane-wave PAW DFT code. The vibrations' part is by the harmonic theory of Allen and Feldman, in r²SCAN without spin, by our plane-wave PAW DFT code. That relaxed the atoms of cells 1 and 2 again, and found the force constants by perturbation theory, at 500 eV and Γ with the levels smeared by 0.2 eV. They were interpolated to 4×4×4 wavevectors, and the theory's delta function was given a standard deviation of 0.6 to 0.62 meV. The structure is frozen at every temperature. Anharmonicity and the long free paths of sound waves are left out.", "known_error": "It failed our check on 17 totals from laboratories, with a root-mean-square error of the logarithm of 44%, against 42% for a guess from one resistivity for all. Without one paper's three Fe–Sn films, whose values are indirect, those are 27 and 39%. By a split made afterwards, the seven non-magnetic ones, all bulk glasses of Zr or Pd, give 9 and 15%, but are too few to judge by. The electrons' part has the resistivity's error. In five non-magnetic glasses the vibrations' part was 0.4 to 0.8 of what the measured total leaves after the Wiedemann–Franz law. Only room temperature was compared.", "cautions": ["Some of these results are doubtful; see the notes after them."], "total_at_300_k_w_per_m_k": 8.81, "electrons_part_at_300_k_w_per_m_k": 8.25, "their_lorenz_number_v2_per_k2": 2.45e-08, "vibrations_part_at_300_k_w_per_m_k": 0.56, "total_by_temperature_w_per_m_k": {"100 K": 3.17, "150 K": 4.6, "200 K": 6.01, "250 K": 7.41, "300 K": 8.81, "400 K": 11.6, "500 K": 14.4, "600 K": 17.2}, "notes_on_the_results": {"cautions": ["In cells 1 and 2, some interpolated modes away from Γ are imaginary, and are left out."]}}, "thermopower": {"method": "The same Kubo–Greenwood sums, in r²SCAN without spin, by our plane-wave PAW DFT code.", "known_error": "It isn't converged in the mesh or the broadening, and halving or doubling that flipped its sign in about a third of 270 alloys. In three papers' nine glasses, eight of them based on Ca or Ga, its sign was right, and its root-mean-square error was 4 µV/K, against 6 for guessing zero. It didn't follow their changes with composition.", "at_300_k_microvolt_per_k": -5.5, "its_standard_error_over_the_cells": 1.0, "at_other_broadenings_microvolt_per_k": {"0.05 eV": -6.6, "0.2 eV": -4.1}}, "density_of_states": {"method": "Our sums over the same levels, in r²SCAN without spin, by our plane-wave PAW DFT code, each broadened by exp(−x²/s²) with s = 0.15 eV, and counting both spins.", "known_error": "It wasn't checked against measurements. A measured Sommerfeld coefficient is larger than the bare one, by the electrons' coupling to vibrations and spins.", "at_the_fermi_level_per_ev_and_atom": 0.68, "bare_sommerfeld_coefficient_mj_per_k2_and_mole_of_atoms": 1.6, "by_depth_below_the_fermi_level_per_ev_and_atom": {"0.5 eV": 2.05, "1 eV": 2.01, "1.5 eV": 1.7, "2 eV": 1.52, "2.5 eV": 1.45, "3 eV": 1.3, "3.5 eV": 1.11, "4 eV": 1.08, "4.5 eV": 1.01, "5 eV": 0.94, "5.5 eV": 0.9, "6 eV": 0.82, "6.5 eV": 0.61, "7 eV": 0.3, "7.5 eV": 0.11, "8 eV": 0.08}}, "thermodynamics": {"method": "Our harmonic sums over the modes of cells 1 and 2, in r²SCAN without spin, by our plane-wave PAW DFT code, at constant volume and with no part for electrons or spins.", "known_error": "They weren't checked against measurements. They leave out anharmonicity, expansion, the glass transition and the configurational entropy.", "heat_capacity_j_per_g_k": {"100 K": 0.167, "150 K": 0.216, "200 K": 0.244, "250 K": 0.262, "300 K": 0.273, "400 K": 0.287, "500 K": 0.294, "600 K": 0.298}, "vibrational_entropy_at_300_k_j_per_k_and_mole_of_atoms": 31.2, "zero_point_energy_mev_per_atom": 40.9}, "notes_on_the_results": {"caution": ["Some or all of this alloy's cells have partly unmixed, into domains about as wide as a cell. So the values can depend on the cell's size, and needn't be a uniform glass's."]}, "run_times": ["r²SCAN ground state and Kubo–Greenwood sums in our DFT code, 6 runs (98 to 102 atoms): 199 to 252 s each on 16 vCPUs (AMD EPYC).", "r²SCAN relaxation, perturbation theory and Allen–Feldman sums in our DFT code, 2 runs (98 to 102 atoms): 621 to 794 s each on 16 vCPUs (AMD EPYC)."]}